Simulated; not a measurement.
{"material": "amorphous Al₄₇Si₃₃Hf₂₀ oxide", "family": "amorphous high-κ oxides", "design": {"base": "Al", "second": "Hf", "second_percent": 20, "third": "Si", "third_percent": 33, "fourth": null, "fourth_percent": 0, "nitrogen": 0}, "nominal_atomic_percent": {"Al": 17.0, "Hf": 7.23, "O": 63.83, "Si": 11.93}, "method": "One cell of this glass, which learned potentials quenched from the melt and DFT then relaxed. One cell's values scatter about the glass's. Springs kept the hot anions from pairing. So fast a quench leaves more disorder than a real glass has, and the composition may really crystallise or unmix. VASP then calculated the cells in r²SCAN+rVV10 at one k-point, without spin. A cell counts as relaxed if no force is over 0.15 eV/Å. A learned potential proposes how the ions follow a strain or a field, and directions in which it slides are pinned. That can leave one cell's modulus a fifth too high. The moduli are Voigt's averages, an upper bound. Neighbours are counted within 1.32 times the cation's usual distance to its three nearest anions, and their means are over the cations. The mean bond length averages each kind of bond's median. The formation energy is from the elements' crystals and molecules, whose runs had their own cutoff and k-meshes, with no correction. The electrons' responses are plain r²SCAN's. The spectrum is of independent electrons on a finer mesh, with the empty bands raised by HSE06's shift. Tauc's line is fitted where α is 30,000 to 200,000 per cm, and no gap is given where it ends well below the cells' lowest transitions. The index is at 633 nm, from ε∞ in a finite field, with that spectrum's dispersion.", "check_against_measurements": {"summary": "Against measurements on dense films and bulk glasses of oxides and oxynitrides, this method's mean error, and its root-mean-square error in a change, were: density 1% low and 5% (45 cases); Young's modulus 18% low and 21% (29 cases); index 1% high and 3% (34 cases); dielectric constant κ 3% low and 37% (76 cases); Tauc gap 13% low and 23% (31 cases, and 1 with no value). Over amorphous materials of all sorts, they were 1% high and 2% for 50 bond lengths, and 1% high and 13% for 53 coordination numbers. No formation energy or thermal conductivity was compared.", "properties": {"density": {"bar": "met", "least_change_taken_as_resolved": "12%"}, "Young's modulus": {"bar": "missed, with an error in a change of 21% (23% among films), against a bar of 11% and 64% for predicting no change", "least_change_taken_as_resolved": "26%"}, "refractive index": {"bar": "missed, with an error in a change of 4.1% among films, against a bar of 3.5% and 19% for predicting no change", "least_change_taken_as_resolved": "7%"}, "dielectric constant κ": {"bar": "missed, with an error in a change of 37% (45% among films), against a bar of 15% and 90% for predicting no change", "least_change_taken_as_resolved": "57%"}, "Tauc gap": {"bar": "missed, with an error in a change of 23%, against a bar of 9% and 39% for predicting no change", "least_change_taken_as_resolved": "26%"}, "mean bond length": {"bar": "missed, with an error in a change of 2.7% among films, against a bar of 2% and 22% for predicting no change", "least_change_taken_as_resolved": "4%"}, "mean coordination number": {"bar": "missed, with an error in a change of 13% (15% among films), against a bar of 10% and 69% for predicting no change", "least_change_taken_as_resolved": "17%"}}}, "atoms_in_the_cell": {"Al": 18, "Hf": 7, "O": 65, "Si": 12}, "density_g_per_cm3": 4.284, "youngs_modulus_gpa": 116.019, "mean_coordination": 4.595, "mean_bond_length_angstrom": 1.82, "formation_energy_ev_per_atom": -3.197, "static_dielectric_constant": 8.007, "refractive_index": 1.711, "tauc_gap_ev": 6.326, "bulk_modulus_gpa": 80.305, "shear_modulus_gpa": 46.068, "electronic_dielectric_constant": 2.88, "hse06_gap_between_levels_at_gamma_ev": 5.721, "failures": [], "structure_from_the_learned_potential": {"cubic_cell_side_angstrom": 10.658, "positions_angstrom": {"Al": [[2.537, 2.253, 8.315], [8.362, 10.552, 2.717], [7.558, 8.158, 6.252], [5.432, 9.077, 7.99], [6.369, 8.036, 3.231], [5.693, 5.736, 1.999], [1.234, 7.1, 1.716], [3.343, 8.09, 10.213], [2.331, 0.894, 3.284], [1.338, 4.116, 3.427], [5.612, 3.523, 8.078], [9.629, 8.63, 3.876], [5.546, 0.958, 2.87], [5.79, 6.486, 8.714], [3.447, 9.5, 1.933], [9.811, 5.861, 2.257], [0.263, 8.203, 9.673], [6.102, 2.901, 0.633]], "Hf": [[9.6, 2.459, 1.63], [4.12, 8.734, 5.056], [1.611, 0.049, 6.1], [8.09, 4.643, 10.374], [9.827, 1.655, 4.718], [7.422, 0.284, 10.431], [6.262, 5.289, 5.386]], "O": [[2.747, 10.131, 4.476], [6.781, 0.099, 1.942], [1.209, 8.797, 6.487], [5.771, 2.213, 6.989], [8.477, 6.558, 1.272], [6.485, 7.723, 7.583], [6.089, 7.407, 1.368], [9.779, 10.4, 3.911], [7.741, 8.967, 10.593], [5.975, 5.145, 7.51], [4.116, 5.071, 2.405], [1.569, 10.407, 2.019], [6.881, 3.51, 4.984], [8.12, 1.569, 6.076], [9.994, 8.127, 8.184], [9.847, 4.093, 6.331], [5.684, 10.434, 9.086], [2.264, 5.08, 9.899], [4.784, 5.614, 9.986], [7.629, 9.837, 6.894], [1.162, 1.336, 4.582], [9.389, 5.398, 3.932], [4.678, 7.897, 9.132], [2.619, 2.86, 2.881], [9.302, 8.44, 5.617], [1.018, 5.424, 2.287], [4.228, 9.474, 6.834], [5.512, 1.28, 0.17], [0.292, 5.541, 8.365], [6.447, 3.502, 9.6], [3.875, 9.731, 0.178], [10.568, 3.059, 3.356], [9.44, 0.089, 1.239], [2.709, 5.768, 7.299], [1.956, 7.556, 9.148], [0.657, 9.808, 10.231], [3.925, 3.379, 0.51], [6.626, 4.521, 1.2], [9.127, 3.861, 8.879], [0.963, 3.008, 8.142], [5.936, 0.992, 4.571], [4.724, 8.822, 3.047], [0.179, 7.114, 0.338], [0.057, 6.497, 6.029], [4.356, 4.863, 5.444], [3.121, 7.08, 5.053], [3.14, 1.136, 9.526], [10.644, 7.638, 2.904], [7.863, 2.261, 0.559], [9.517, 4.365, 1.147], [6.199, 8.235, 5.053], [6.319, 6.226, 3.565], [8.07, 6.221, 6.007], [8.483, 1.674, 3.206], [3.887, 0.524, 2.467], [5.334, 2.673, 2.393], [3.863, 3.505, 8.594], [7.278, 6.465, 9.786], [0.537, 1.728, 0.682], [8.469, 0.726, 8.783], [10.189, 0.501, 6.605], [2.735, 1.289, 6.934], [1.808, 4.692, 4.968], [2.764, 7.879, 1.275], [8.013, 8.781, 3.119]], "Si": [[0.447, 0.111, 0.823], [6.562, 2.038, 5.616], [10.52, 7.974, 6.672], [2.934, 5.586, 5.664], [9.51, 5.528, 5.52], [3.938, 3.504, 2.162], [7.46, 7.48, 0.441], [8.62, 0.393, 7.212], [4.435, 0.391, 10.006], [3.732, 4.442, 9.952], [1.81, 5.981, 8.612], [10.415, 4.041, 7.938]]}}, "structure_relaxed_by_dft": {"cubic_cell_side_angstrom": 10.645, "positions_angstrom": {"Al": [[2.532, 2.262, 8.293], [8.359, 10.54, 2.708], [7.557, 8.155, 6.247], [5.414, 9.073, 7.965], [6.365, 8.041, 3.223], [5.676, 5.738, 2.012], [1.238, 7.082, 1.716], [3.347, 8.065, 10.21], [2.329, 0.893, 3.275], [1.334, 4.104, 3.423], [5.6, 3.519, 8.07], [9.627, 8.62, 3.864], [5.543, 0.946, 2.868], [5.774, 6.489, 8.702], [3.434, 9.492, 1.932], [9.797, 5.849, 2.252], [0.264, 8.192, 9.66], [6.085, 2.905, 0.636]], "Hf": [[9.585, 2.452, 1.628], [4.126, 8.717, 5.042], [1.645, 0.054, 6.092], [8.075, 4.655, 10.374], [9.82, 1.654, 4.713], [7.4, 0.296, 10.415], [6.258, 5.276, 5.392]], "O": [[2.745, 10.102, 4.45], [6.778, 0.099, 1.932], [1.214, 8.79, 6.482], [5.777, 2.206, 6.991], [8.467, 6.543, 1.256], [6.462, 7.714, 7.556], [6.082, 7.401, 1.371], [9.777, 10.383, 3.898], [7.743, 8.965, 10.58], [5.956, 5.146, 7.501], [4.102, 5.064, 2.42], [1.572, 10.392, 2.002], [6.885, 3.5, 4.974], [8.12, 1.559, 6.069], [9.979, 8.11, 8.172], [9.828, 4.082, 6.326], [5.681, 10.418, 9.076], [2.24, 5.059, 9.899], [4.751, 5.635, 9.982], [7.641, 9.825, 6.9], [1.165, 1.321, 4.576], [9.37, 5.385, 3.924], [4.668, 7.901, 9.111], [2.611, 2.849, 2.886], [9.291, 8.423, 5.601], [1.017, 5.407, 2.284], [4.195, 9.481, 6.82], [5.493, 1.285, 0.169], [0.277, 5.533, 8.355], [6.422, 3.513, 9.597], [3.866, 9.715, 0.178], [10.558, 3.046, 3.349], [9.436, 0.103, 1.232], [2.703, 5.745, 7.297], [1.958, 7.54, 9.14], [0.653, 9.804, 10.198], [3.926, 3.378, 0.519], [6.606, 4.526, 1.206], [9.091, 3.854, 8.87], [0.95, 3.0, 8.148], [5.928, 0.979, 4.571], [4.724, 8.823, 3.035], [0.182, 7.103, 0.339], [0.066, 6.487, 6.011], [4.355, 4.819, 5.442], [3.134, 7.05, 5.051], [3.122, 1.122, 9.493], [10.635, 7.615, 2.899], [7.842, 2.265, 0.562], [9.502, 4.36, 1.153], [6.201, 8.258, 5.041], [6.298, 6.232, 3.577], [8.063, 6.214, 6.009], [8.47, 1.664, 3.206], [3.883, 0.53, 2.456], [5.334, 2.664, 2.398], [3.856, 3.502, 8.59], [7.255, 6.468, 9.768], [0.55, 1.739, 0.674], [8.479, 0.742, 8.784], [10.2, 0.504, 6.603], [2.757, 1.343, 6.888], [1.8, 4.665, 4.97], [2.765, 7.864, 1.281], [8.013, 8.766, 3.101]], "Si": [[0.454, 0.121, 0.806], [6.562, 2.029, 5.613], [10.511, 7.963, 6.659], [2.934, 5.556, 5.664], [9.501, 5.517, 5.512], [3.933, 3.494, 2.173], [7.451, 7.479, 0.437], [8.636, 0.396, 7.215], [4.421, 0.388, 9.989], [3.718, 4.44, 9.947], [1.799, 5.964, 8.608], [10.384, 4.031, 7.935]]}}, "run_times": ["melt and quench on the learned potential PET-MAD-S 1.6 (with VASP's single points, to correct its pressure), 6 runs (97 to 102 atoms): 6,058 to 8,103 s each on 4 vCPUs (AMD EPYC).", "r²SCAN+rVV10 relaxation in VASP, 6 runs (97 to 102 atoms): 313 to 1,205 s each on 16 vCPUs (AMD EPYC).", "r²SCAN response to a field in VASP, 4 runs (97 to 102 atoms): 813 to 1,339 s each on 16 vCPUs (AMD EPYC, Intel Xeon).", "r²SCAN+rVV10 force constants in VASP, 4 runs (97 to 102 atoms): 435 to 781 s each on 16 vCPUs (AMD EPYC, Intel Xeon).", "r²SCAN+rVV10 elastic constants in VASP, 6 runs (97 to 102 atoms): 674 to 1,127 s each on 16 vCPUs (AMD EPYC, Intel Xeon).", "HSE06 levels in VASP, 4 runs (97 to 102 atoms): 98 to 212 s each on 16 vCPUs (AMD EPYC, Intel Xeon).", "r²SCAN optical spectrum in VASP, 4 runs (97 to 102 atoms): 315 to 768 s each on 16 vCPUs (AMD EPYC, Intel Xeon)."]}